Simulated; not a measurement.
{"formula": "Ba3Ni3Zn", "space_group": "Cmcm", "property": "relaxed structure and formation energy", "method": {"name": "r²SCAN", "program": "dft", "known_error": "On alloys and other crystals with few anions or none in our tests, it missed measured formation enthalpies by 0.05 eV per atom and volumes by 1.5% on average. Its competing phases and elements may have used any of our builds. Put on one zero, their energies agreed within 0.13 meV per atom in nine of ten, but about one magnetic run in fifty ended in another state."}, "notes": ["The hull is built from a list of measured and predicted phases of these elements, in the same method. Most of those were relaxed by a learned potential and then loosely by DFT, which in a few left the potential's cell as it was.", "In our tests the cohesive energies of 22 transition metals missed by 0.4 eV per atom on average, and a compound carries its elements' errors in proportion.", "The states at the Fermi level are averaged over about 0.1 eV.", "A label such as Ba1 counts that element's sites, in the structure's order.", "The formation energy is relative to bcc Ba, ferromagnetic fcc Ni and hcp Zn.", "Our list of phases has no other structure of this formula, so none was compared."], "caution": "Some of these results are doubtful; see the notes after them.", "structure": {"cell": {"a": 4.46, "b": 11.351, "c": 13.761}, "sites": [["Ba", "4c", 0, 0.0175, 0.25], ["Ba", "8f", 0, 0.2669, 0.6072], ["Ni", "4c", 0, 0.3603, 0.25], ["Ni", "8f", 0, 0.4445, 0.0751], ["Zn", "4a", 0, 0, 0]], "relaxed_in": "r²SCAN", "before_relaxation": {"source": "a guess, made by putting other elements into a known structure and scaling its cell", "space_group": "Cmcm", "cell": {"a": 4.53, "b": 11.163, "c": 14.009}, "sites": [["Ba", "4c", 0, 0.0068, 0.25], ["Ba", "8f", 0, 0.2799, 0.6054], ["Ni", "4c", 0, 0.3193, 0.25], ["Ni", "8f", 0, 0.4319, 0.0866], ["Zn", "4a", 0, 0, 0]]}}, "values": {"formation_energy_eV_per_atom": 0.033, "energy_above_hull_meV_per_atom": 119, "cohesive_energy_eV_per_atom": 3.04, "band_gap_eV": 0.0, "states_at_fermi_level_per_eV_per_atom": 0.8, "unenhanced_sommerfeld_coefficient_mJ_per_K2_per_mol_of_atoms": 1.89, "density_g_per_cm3": 6.23, "volume_Å3_per_atom": 24.88, "magnetic_order": "none", "dimensions_of_bonding": 3, "is_polar": false, "nearest_neighbours_Å": {"Ni–Ni": 2.42, "Ni–Zn": 2.54, "Ba–Ni": 2.86}, "neighbours": {"Ba1": "6 Ni (2 at 2.86 and 4 at 3.38 Å, the nearest two 103° apart), 2 Zn at 3.45 Å and 6 Ba (2 at 3.78 and 4 at 3.85 Å)", "Ba2": "6 Ni (1 at 3.22, 2 at 3.30 and 3 at 3.31 Å), 3 Zn (1 at 3.37 and 2 at 3.76 Å) and 6 Ba at 3.72 to 3.93 Å", "Ni1": "2 Ni at 2.59 Å (137° apart) and 6 Ba (2 at 2.86 and 4 at 3.30 Å)", "Ni2": "2 Ni at 2.42 and 2.59 Å, 2 Zn at 2.54 Å and 6 Ba (1 at 3.22, 3 at 3.31 and 2 at 3.38 Å)", "Zn": "4 Ni at 2.54 Å and 8 Ba (2 at 3.37, 2 at 3.45 and 4 at 3.76 Å) [icosahedron]"}, "lowest_mixture_of_other_formulas": [{"formula": "BaNi2Zn", "space_group": "R-3m", "share_of_atoms": 0.571, "formation_energy_eV_per_atom": -0.142, "structure_is_from": "OQMD"}, {"formula": "Ba2Ni3", "space_group": "P-3m1", "share_of_atoms": 0.238, "formation_energy_eV_per_atom": -0.018, "structure_is_from": "OQMD"}, {"formula": "Ba", "share_of_atoms": 0.191}], "energy_above_that_mixture_meV_per_atom": 119}, "notes_on_the_results": {"notes": ["DFT reaches this structure both by itself and after a learned potential has taken the relaxation's first steps. No distortion of lower symmetry was looked for, except any that an order of spins or orbitals brings, so the crystal may be unstable against one.", "The crystal's relaxation moved far from the starting structure.", "No lower state came from starting with parallel or opposed spins."]}, "run_times": {"relaxation_and_ground_state": ["The learned potential PET-OMat, first guess at the structure, which DFT may not use (14 atoms): 7 s on 4 vCPUs (AMD EPYC).", "r²SCAN single point, 3 runs (14 atoms): from 22 s (180 k-points, light settings) to 62 s (24 k-points, spin-polarised) on 4 vCPUs (Intel Xeon), summing to 2.2 min.", "r²SCAN single point, 14 runs: from 16 s (14 atoms, 288 k-points) to 54 s (28 atoms, 90 k-points, spin-polarised, light settings) on 16 vCPUs, summing to 6.6 min.", "r²SCAN relaxation (14 atoms, 180 k-points, 6 steps): 30 s on 16 vCPUs (Intel Xeon).", "r²SCAN relaxation (14 atoms, 40 k-points, 5 steps): 48 s on 4 vCPUs (Intel Xeon).", "r²SCAN single point with band energies (14 atoms, 180 k-points, bands at 150 k-points): 28 s on 16 vCPUs (Intel Xeon).", "Together these used 2.2 vCPU-hours."]}}